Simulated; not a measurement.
{"formula": "Bi2ZnVO6", "space_group": "Cm", "property": "a calculation that gave no result", "of": {"calculation": "magnetocrystalline anisotropy", "settings": {"functional": "r2SCAN", "self-consistent": false}}, "method": {"name": "magnetocrystalline anisotropy, for the crystal as relaxed in r²SCAN+U (U = 1 eV on V)", "program": "dft"}, "notes": ["The remaining notes are on the crystal's structure and ground state.", "With spin–orbit coupling a gap in r²SCAN+U is usually too narrow, so it needn't be nearer the real one than the gap without.", "r²SCAN+U can choose the wrong magnetic order, or give one to a crystal that really has none.", "A U can give moments to a compound with one d electron that really has none, as it does the metal SrVO₃, and VO₂, whose ions really pair."], "structure": {"cell": {"a": 7.605, "b": 7.467, "c": 6.011, "beta": 127.64}, "sites": [["Bi", "4b", 0, 0.2367, 0], ["Zn", "2a", 0.0541, 0, 0.5527], ["V", "2a", 0.5629, 0, 0.5966], ["O", "2a", 0.3922, 0, 0.7305], ["O", "2a", 0.3851, 0, 0.2432], ["O", "2a", 0.8702, 0, 0.7045], ["O", "2a", 0.8988, 0, 0.1598], ["O", "4b", 0.1351, 0.2531, 0.7267]], "relaxed_in": "r²SCAN+U (U = 1 eV on V)", "starting_structure": "a calculated one from the Alexandria database"}, "ground_state": {"method": "r²SCAN+U", "program": "dft", "energy_above_hull_meV_per_atom": 28, "magnetic_order": "antiferromagnetic"}, "notes_on_the_results": {"notes": ["The anisotropy is not settled, since second variation couldn't be solved, and self-consistent runs alone aren't made for an order of so low a symmetry. The finest k-mesh has 45 points, with a smearing of 0.05 eV."]}, "run_times": {"this_calculation": ["r²SCAN single point with force-theorem magnetic anisotropy, stopped by an error (20 atoms, 45 k-points, spin-polarised): 55 s on 16 vCPUs (AMD EPYC).", "r²SCAN single point (20 atoms, 45 k-points, spin-polarised): 91 s on 4 vCPUs (Intel Xeon).", "pymatgen, Ewald sums of magnetic dipoles: 1 s on 4 vCPUs (AMD EPYC).", "Together these used 21 vCPU-minutes."]}}